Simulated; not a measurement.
{"formula": "K2AmCl6", "space_group": "P2_1/c", "property": "electric field gradients and quadrupole couplings", "method": {"name": "r²SCAN+rVV10", "program": "dft", "known_error": "In our tests on 74 crystals, none a known magnet or with a U, 83 quadrupole couplings lay typically 10% from the measured ones, but small ones can be far off, and in four salts with nearly degenerate d orbitals Fe's Mössbauer splittings were mostly 1.6 to 3 times too large."}, "notes": ["The gradients are for atoms at rest. Vzz is the tensor's principal value of largest size. A coupling is the size of eQVzz/h, for the isotope's tabulated quadrupole moment Q (Stone, IAEA, INDC(NDS)-0833, 2021). A site's number counts its element's sites in the structure's order.", "Spin–orbit coupling is left out, which can move the gradients at and beside Am. In our tests it moved some heavy elements' by next to nothing, and Bi's in Bi₂Se₃ by over half.", "The gradients are those of the magnetic state, whose order, uneven filling of the orbitals or slight distortion can give a site a gradient or an asymmetry that the structure's symmetry forbids. Where it makes a site's atoms differ, the largest is given. An NQR line leaves out the hyperfine field of that order, which would split it.", "The remaining notes are on the crystal's structure and ground state.", "Nearly all the compounds of Am from which the hull is built are copies of like elements' compounds, so a missing competing phase is likelier than usual.", "A partly filled 5f shell has several states in r²SCAN, and a calculation can end in one that is up to 0.1 eV per atom above the lowest, with another gap and another ranking of the magnetic orders. In our tests against measurement, r²SCAN bound trivalent americium too weakly, by about 0.8 eV for each Am atom, and tetravalent by 0.4. So it can make americium divalent where it really isn't.", "r²SCAN puts the filled 5f levels of americium too high and the empty ones too low, so the real gap may be much wider than r²SCAN's, as it was by 1.5 to 2 eV in our tests of three dioxides.", "r²SCAN+rVV10 can choose the wrong magnetic order, or give one to a crystal that really has none."], "caution": "Some of these results are doubtful; see the notes after them.", "values": {"sites": {"K": {"Vzz_1e21_V_per_m2": 0.49, "asymmetry": 0.67, "isotope": "39K", "quadrupole_coupling_size_MHz": 0.712, "highest_NQR_line_MHz": 0.382}, "Am": {"Vzz_1e21_V_per_m2": null}, "Cl1": {"Vzz_1e21_V_per_m2": 7.9, "asymmetry": 0.29, "Vzz_axis": "towards a neighbouring Am", "isotope": "35Cl", "quadrupole_coupling_size_MHz": 15.6, "highest_NQR_line_MHz": 7.92}, "Cl2": {"Vzz_1e21_V_per_m2": 2.85, "asymmetry": 0.6, "Vzz_axis": "at 24° to its shortest bond (to Am)", "isotope": "35Cl", "quadrupole_coupling_size_MHz": 5.63, "highest_NQR_line_MHz": 2.98}, "Cl3": {"Vzz_1e21_V_per_m2": 6.51, "asymmetry": 0.31, "Vzz_axis": "towards a neighbouring Am", "isotope": "35Cl", "quadrupole_coupling_size_MHz": 12.9, "highest_NQR_line_MHz": 6.54}}}, "structure": {"cell": {"a": 6.797, "b": 8.009, "c": 11.671, "beta": 123.57}, "sites": [["K", "4e", 0.2787, 0.0902, 0.7398], ["Am", "2a", 0, 0, 0], ["Cl", "4e", 0.1668, 0.0257, 0.2575], ["Cl", "4e", 0.2141, 0.7105, 0.0467], ["Cl", "4e", 0.3577, 0.1725, 0.0424]], "relaxed_in": "r²SCAN+rVV10", "starting_structure": "a guess, made by putting other elements into another crystal's structure, with its cell estimated from like compounds, by learned potentials and a fit to DFT's volumes"}, "ground_state": {"method": "r²SCAN+rVV10", "program": "dft", "energy_above_hull_meV_per_atom": 35, "magnetic_order": "ferromagnetic", "kind_of_order_is_decided_in_this_method": false}, "notes_on_the_results": {"notes": ["In 10²¹ V/m², Vzz comes out as −16.0 (asymmetry 0.89) at Am. That isn't given as a value, since the f shell may be partly filled, and this calculation can't be relied on for which of its orbitals are filled.", "By Löwdin's projections, Cl1's p orbital along the axis of Vzz holds 1.69 electrons, and the two across it 1.85 each on average; Cl2's p orbital along the axis of Vzz holds 1.78 electrons, and the two across it 1.85 each on average; Cl3's p orbital along the axis of Vzz holds 1.72 electrons, and the two across it 1.86 each on average. These counts move charge from anions to cations, so they compare only between sites with like neighbours, and to about 0.03 electron. In our tests an imbalance of under 0.2 electron followed the gradient poorly.", "Where the asymmetry is near 1, Vzz's sign and axis say little.", "The remaining notes are on the crystal's structure and ground state.", "The ground state's moments on americium are the spins alone, without the orbital moments that spin–orbit coupling brings. The real moments on americium, and their order, may be quite different, or they may vanish.", "The magnetic order is undecided, since the lowest states are too close to rank with confidence.", "The gap depends on the order: in r²SCAN+rVV10 and on the same k-points, another state, with opposed spins and no net moment, has a gap that is 0.10 eV wider."]}, "run_times": {"this_property": ["r²SCAN+rVV10 single point with electric field gradients (18 atoms, 72 k-points, spin-polarised): 6.5 min on 16 vCPUs (Intel Xeon).", "r²SCAN+rVV10 single point (18 atoms, 72 k-points, spin-polarised): 6.8 min on 16 vCPUs (Intel Xeon).", "Together these used 3.6 vCPU-hours."]}}